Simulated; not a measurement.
{"formula": "PdPt2B", "space_group": "Imma", "property": "optical response and colour of a metal", "method": {"name": "r²SCAN", "program": "dft", "known_error": "In our tests on 21 metals, its reflectance near 633 nm missed the measured one by 4 percentage points in the median, but by 19 to 28 in copper, TiN and AuAl₂, and in an earlier test by 38 in VN."}, "notes": ["The spectrum is that of independent particles, without local fields or spin–orbit coupling. The free electrons' damping isn't calculated, but taken as 0.1 eV. The transitions between bands are smeared by 0.1 eV, and their lifetimes, which would smooth peaks and dips, are left out.", "A reflectance is a flat surface's at normal incidence, and the colour is that of its mirror reflection in daylight. They and ε are means over polarisations. The film is free-standing and has that mean ε, and the sunlight is AM1.5G. The sphere is far smaller than the wavelength, and a value for a range is a mean over photon energy.", "The lowest plasmon is taken as the first energy at which ε₁ rises through zero with an ε₂ under 2, or under 5 if that zero is sharp."], "structure": {"cell": {"a": 5.533, "b": 7.665, "c": 5.104}, "sites": [["Pd", "4e", 0, 0.25, 0.1913], ["Pt", "8g", 0.25, 0.5675, 0.25], ["B", "4e", 0, 0.25, 0.5912]], "relaxed_in": "r²SCAN", "starting_structure": "a calculated one, made by putting other elements into a structure from the Materials Project or the Crystallography Open Database and relaxing it with the learned potential PET-OMat"}, "values": {"unscreened_plasma_energy_of_free_electrons_eV": 4.97, "least_unscreened_plasma_energy_over_polarisations_eV": 4.33, "polarisation_of_plasmon_and_onset": "along a", "lowest_plasmon_eV": null, "interband_onset_eV": null, "reflectance_percent": {"450 nm": 48, "550 nm": 56, "633 nm": 58, "650 nm": 58}, "permittivity_at_633_nm": {"ε1": -4.1, "ε2": 20}, "interband_ε2": {"0.5 eV": 58, "0.75 eV": 39, "1 eV": 35, "1.25 eV": 29, "1.5 eV": 26, "2 eV": 19, "3 eV": 13, "5 eV": 8.0}, "plasmonic_quality_−ε1/ε2_at_633_nm": 0.2, "colour_CIELAB": {"L*": 79, "a*": 0, "b*": 8, "C*": 8}, "sunlight_absorbed_by_an_opaque_piece_percent": 39, "daylight_through_a_10_nm_film_percent": 26, "width_of_hyperbolic_range_eV": 0.0, "absorption_of_a_small_sphere_in_water_um2_per_um3": {"400 to 700 nm": 17, "700 to 1350 nm": 5.0}, "mean_interband_ε2_from_800_to_2500_nm": 36}, "ground_state": {"method": "r²SCAN", "program": "dft", "energy_above_hull_meV_per_atom": 45, "magnetic_order": "none"}, "notes_on_the_results": {"notes": ["The free electrons' plasma energy is 4.97 eV (5.4 along a, 5.1 along b and 4.3 along c). The plasmon is given for light polarised along a, where the crystal conducts best. That polarisation's ε₁ first rises through zero at 3.58 eV, but with an ε₂ of 11 that is too damped to count as a plasmon. That polarisation has no plasmon up to 24 eV.", "For light polarised along a, the ε₂ of the transitions between bands is already over 1 at 0.3 eV, the lowest energy that is looked at, so no onset is given.", "At 633 nm, by axis, ε is −9.9 + 22i along a, −4.6 + 18i along b and 2.1 + 20i along c. Depending on the polarisation, it reflects 65% along a, 57% along b and 52% along c, a contrast of 13 points.", "The absorption of a small sphere of it in water has no strong, clear peak between 0.5 and 5 eV, but rises to 52 μm² per μm³ by 5 eV. The sphere's plasmon needs ε₁ near −3.5 and a small ε₂.", "From 3.59 eV to 5.09 eV, ε₁ is negative for one polarisation and positive for another, and that is the widest of several such stretches. But to count as hyperbolic it has to be larger in size than ε₂ in both, and no such range is 0.05 eV wide. Within that stretch it comes nearest at 4.32 eV, where ε is −0.96 + 9.3i along a, 2.7 + 8.0i along b and −0.49 + 10i along c.", "The remaining notes are on the crystal's structure and ground state.", "Another structure of this formula, one from OQMD in space group Pnma, lies 40 meV per atom below the crystal."]}, "run_times": {"this_property": ["r²SCAN single point with independent-particle optics (8 atoms, 576 k-points, 288-point k-mesh for the optics, 123 bands, k·p interpolation between the k-points): 84 s on 4 vCPUs (AMD EPYC)."]}}